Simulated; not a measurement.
{"formula": "FeNi3", "space_group": "Pm-3m", "property": "surface energy and work function", "of": {"face": "(1 1 0)", "termination": "half a plane of Ni, with FeNi at 1.24 Å beneath it as cut"}, "method": {"name": "r²SCAN on a slab", "program": "dft", "known_error": "In our r²SCAN tests on four faces of Fe and Ni, work functions were 0.25 to 1.0 eV too low, and Fe's mean surface energy matched measurement; other magnets' are untested."}, "notes": ["The slab was started in the crystal's magnetic order, and no other was tried at the face.", "The surface stress is rough: in our test on one face of a metal, it went from 0.8 to 1.9 N/m with the mesh and the thickness.", "The moments are sizes, for each element's outermost atoms, however deep those lie. Each is within a sphere whose radius is about 0.4 of its atom's shortest bond, so a change in that bond at the face changes the value by that alone.", "The cut leaves half of one plane on each side, and a face that ends in a whole plane can have very different values.", "The cut breaks 34.4 Fe–Ni (2.48 Å) and 34.4 Ni–Ni (2.48 Å) bonds per nm², for the two new faces together.", "The slab is bare and stoichiometric. A learned potential (PET-OMat) chose its cut and starting positions, from which r²SCAN relaxed it. A reconstruction may have been missed, and no other thickness was tried.", "The remaining notes are on the crystal's structure and ground state.", "r²SCAN can give a metal moments that are too large, or that the real one lacks, and can choose the wrong order."], "structure": {"cell": {"a": 3.514}, "sites": [["Fe", "1a", 0, 0, 0], ["Ni", "3c", 0, 0.5, 0.5]], "relaxed_in": "r²SCAN", "starting_structure": "a measured one from the Crystallography Open Database", "slab": {"atoms": 40, "thickness_A": 12.4, "surface_cell": {"a": 4.97, "b": 7.03, "gamma": 90.0}}}, "values": {"surface_energy_J_per_m2": 2.68, "work_function_eV": 4.32, "tensile_surface_stress_averaged_over_directions_N_per_m": 1.7, "outer_atoms_move_out_from_slab_middle_A": {"Ni": -0.14}, "moment_within_spheres_of_topmost_atoms_μB": {"Ni": 0.87, "Fe": 3.26}, "their_moment_within_spheres_in_the_crystal_μB": {"Ni": 0.81, "Fe": 3.19}}, "ground_state": {"method": "r²SCAN", "program": "dft", "energy_above_hull_meV_per_atom": 0, "magnetic_order": "ferromagnetic"}, "notes_on_the_results": {"notes": ["Another cut of this face gives 2.64 J/m², as the mean of its two sides."]}, "run_times": {"this_property": ["The learned potential PET-OMat, first guess at the structure, which DFT may not use (4 atoms): 8 s on 4 vCPUs (Intel Xeon).", "The learned potential PET-OMat, screening and relaxations of candidate slabs, 3 runs (at most 96 atoms): from 22 s (1 face) to 78 s (8 faces) on 16 vCPUs, summing to 2.1 min.", "r²SCAN relaxation in a fixed cell, 4 runs (spin-polarised, cell with vacuum, 4 steps): from 76 s (24 atoms, 64 k-points) to 26 min (40 atoms, 48 k-points) on 16 vCPUs, summing to 38 min.", "r²SCAN single point, 5 runs (spin-polarised): from 76 s (12 atoms, 256 k-points, cell with vacuum) to 16 min (40 atoms, 88 k-points, cell with vacuum) on 16 vCPUs, summing to 31 min.", "r²SCAN single point, 3 runs (4 atoms, spin-polarised): from 2.0 min (4,864 k-points) to 2.9 min (4,752 k-points) on 4 vCPUs (Intel Xeon 6975P-C), summing to 7.6 min.", "Together these used 19 vCPU-hours.", "These runs were for 4 cuts of its faces together."]}}